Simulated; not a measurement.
{"series": "Co adatoms on graphene, under strain", "what_changes": "the biaxial strain", "about": "These values are gathered from the members' own records, and the series may have further members that aren't given here. A pair of members is compared in the methods that have both. The methods disagree on it if two put it in opposite orders, each by more than any stated margin, and it's otherwise too close to tell if one is within that margin. Signs are counted likewise. A percentage is null where the mean size is within the margin. Agreement between methods doesn't show that they're right.", "quantities": [{"quantity": "barrier for hopping, in the easiest direction, in eV", "methods_and_checks": ["Plane-wave PAW in the DFT code. Sites and paths were searched on a learned potential that was corrected to each member's first method, and were converged in every semilocal one, while any hybrid's values are single points. A barrier for hopping is the highest saddle on the lowest route that was found from the adatom's lowest site to a copy of it, less that site's energy. On flat faces, mostly of metals, r²SCAN+rVV10's barriers have a median error of 26% against 87 measurements, which misses our mark of 20%. Only 9 of them weren't on metals."], "members": [{"member": "no strain", "note": "Its own record lists a doubt.", "r²SCAN+rVV10": 0.071, "rev-vdW-DF2": 0.402, "PBEsol": 0.648}, {"member": "1.5% of biaxial tension", "note": "Its own record lists a doubt.", "r²SCAN+rVV10": 0.111, "rev-vdW-DF2": 0.453, "PBEsol": 0.697}, {"member": "3% of biaxial tension", "note": "Its own record lists a doubt.", "r²SCAN+rVV10": 0.151, "rev-vdW-DF2": 0.496, "PBEsol": 0.74}], "agreement": {"margin": 0.02, "all methods": {"on_each_member's_sign": {"agree": 3, "disagree": 0}, "on_each_pair's_order": {"agree": 3, "disagree": 0}}, "rev-vdW-DF2 against r²SCAN+rVV10": {"on_each_member's_sign": {"agree": 3, "disagree": 0}, "on_each_pair's_order": {"agree": 3, "disagree": 0}, "mean_difference": 0.339, "mean_absolute_difference_as_percent_of_the_mean_size": 305.7, "mean_absolute_difference_in_changes_between_members_as_percent_of_their_mean_size": 17.5}, "PBEsol against r²SCAN+rVV10": {"on_each_member's_sign": {"agree": 3, "disagree": 0}, "on_each_pair's_order": {"agree": 3, "disagree": 0}, "mean_difference": 0.584, "mean_absolute_difference_as_percent_of_the_mean_size": 526.1, "mean_absolute_difference_in_changes_between_members_as_percent_of_their_mean_size": 15.0}}}, {"quantity": "adsorption energy, in eV", "methods_and_checks": ["Plane-wave PAW in the DFT code. Sites and paths were searched on a learned potential that was corrected to each member's first method, and were converged in every semilocal one, while any hybrid's values are single points. An adsorption energy is from the clean slab and the free atom, and is negative where the atom binds. Against 26 measured adsorption energies of metal atoms, nearly all on metals, r²SCAN+rVV10's median error is 26% (0.53 eV; always guessing the measured median gives 15%), and it binds too strongly in 21. That misses our mark of 10%."], "members": [{"member": "no strain", "note": "Its own record lists a doubt.", "r²SCAN+rVV10": -0.811, "rev-vdW-DF2": -1.155, "PBEsol": -1.766}, {"member": "1.5% of biaxial tension", "note": "Its own record lists a doubt.", "r²SCAN+rVV10": -0.919, "rev-vdW-DF2": -1.329, "PBEsol": -1.954}, {"member": "3% of biaxial tension", "note": "Its own record lists a doubt.", "r²SCAN+rVV10": -1.035, "rev-vdW-DF2": -1.502, "PBEsol": -2.141}], "agreement": {"margin": 0.02, "all methods": {"on_each_member's_sign": {"agree": 3, "disagree": 0}, "on_each_pair's_order": {"agree": 3, "disagree": 0}}, "rev-vdW-DF2 against r²SCAN+rVV10": {"on_each_member's_sign": {"agree": 3, "disagree": 0}, "on_each_pair's_order": {"agree": 3, "disagree": 0}, "mean_difference": -0.407, "mean_absolute_difference_as_percent_of_the_mean_size": 44.2, "mean_absolute_difference_in_changes_between_members_as_percent_of_their_mean_size": 54.9}, "PBEsol against r²SCAN+rVV10": {"on_each_member's_sign": {"agree": 3, "disagree": 0}, "on_each_pair's_order": {"agree": 3, "disagree": 0}, "mean_difference": -1.03, "mean_absolute_difference_as_percent_of_the_mean_size": 112.0, "mean_absolute_difference_in_changes_between_members_as_percent_of_their_mean_size": 67.4}}}]}